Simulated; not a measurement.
{"material": "amorphous Ge₃₁Sb₂₃Te₃₀Se₁₆", "family": "infrared chalcogenide glasses", "design": {"base": "Ge", "second": "Te", "second_percent": 30, "third": "Se", "third_percent": 16, "fourth": "Sb", "fourth_percent": 23}, "nominal_atomic_percent": {"Ge": 31.0, "Sb": 23.0, "Se": 16.0, "Te": 30.0}, "method": "One cell of this glass, which learned potentials quenched from the melt and DFT then relaxed. One cell's values scatter about the glass's. The melts were cooled under a load, which was chosen to bring six trial glasses near their measured densities. So fast a quench leaves more disorder than a real glass has, and the composition may really crystallise or unmix. VASP then calculated the cells in r²SCAN+rVV10 at one k-point, without spin. A cell counts as relaxed if no force is over 0.15 eV/Å. A learned potential proposes how the ions follow a strain or a field, and directions in which it slides are pinned. That can leave one cell's modulus a fifth too high. The moduli are Voigt's averages, an upper bound. Neighbours are counted within 0.4 Å of the sum of their covalent radii but not across four-membered rings, and their means are over the atoms. The mean bond length averages each kind of bond's median. The formation energy is from the elements' crystals and molecules, whose runs had their own cutoff and k-meshes, with no correction. The electrons' responses are plain r²SCAN's. The spectrum is of independent electrons on a finer mesh, with the empty bands raised by HSE06's shift. Tauc's line is fitted where α is 100,000 to 400,000 per cm. The index is at 1550 nm, from that spectrum alone. The index leaves out the defects' absorption, below the Tauc gap or under 0.25 eV in r²SCAN. A nearly gapless cell's index can be a fifth from the others'.", "check_against_measurements": {"summary": "Against measurements on chalcogenide films and glasses, this method's mean error, and its root-mean-square error in a change, were: density 3% low and 4% (32 cases, and 1 with no value); Young's modulus 14% low and 20% (32 cases); index 7% high and 11% (18 cases); dielectric constant κ 4% high and 24% (8 cases, and 2 with no value); Tauc gap 22% low and 29% (27 cases). Over amorphous materials of all sorts, they were 1% high and 2% for 50 bond lengths, and 1% high and 13% for 53 coordination numbers. Between like materials the Tauc gap did no better than predicting no change. There were too few cases to judge dielectric constant κ. No formation energy or thermal conductivity was compared.", "properties": {"density": {"bar": "met", "least_change_taken_as_resolved": "10%"}, "Young's modulus": {"bar": "missed, with an error in a change of 20%, against a bar of 13% and 44% for predicting no change", "least_change_taken_as_resolved": "22%"}, "refractive index": {"bar": "missed, with an error in a change of 11%, against a bar of 3.5% and 22% for predicting no change", "least_change_taken_as_resolved": "13%"}, "mean bond length": {"bar": "missed, with an error in a change of 2.7% among films, against a bar of 2% and 22% for predicting no change", "least_change_taken_as_resolved": "4%"}, "mean coordination number": {"bar": "missed, with an error in a change of 13% (15% among films), against a bar of 10% and 69% for predicting no change", "least_change_taken_as_resolved": "17%"}}, "failed": {"Tauc gap, between like materials": "an error in a change of 29%, against a bar of 9% and 24% for predicting no change"}}, "atoms_in_the_cell": {"Ge": 32, "Sb": 24, "Se": 16, "Te": 31}, "density_g_per_cm3": 5.504, "youngs_modulus_gpa": 28.614, "mean_coordination": 2.874, "mean_bond_length_angstrom": 2.692, "formation_energy_ev_per_atom": 0.011, "static_dielectric_constant": 31.289, "refractive_index": 4.88, "tauc_gap_ev": 0.445, "bulk_modulus_gpa": 20.599, "shear_modulus_gpa": 11.279, "electronic_dielectric_constant": 18.377, "hse06_gap_between_levels_at_gamma_ev": 0.687, "failures": [], "structure_from_the_learned_potential": {"cubic_cell_side_angstrom": 14.631, "positions_angstrom": {"Ge": [[8.547, 13.929, 10.014], [0.821, 14.245, 0.33], [5.834, 6.632, 10.716], [3.287, 0.248, 4.008], [2.803, 9.333, 5.288], [12.116, 2.567, 9.748], [5.811, 8.568, 2.44], [13.04, 11.934, 2.551], [9.662, 7.084, 3.148], [7.485, 2.561, 0.015], [4.454, 0.855, 7.659], [4.784, 6.633, 8.442], [10.626, 8.911, 6.263], [4.484, 6.74, 14.202], [13.002, 13.667, 0.701], [8.176, 7.674, 8.491], [12.883, 8.914, 13.323], [8.666, 4.805, 14.545], [14.595, 6.994, 13.5], [0.363, 2.673, 2.485], [1.155, 9.456, 10.938], [0.897, 6.442, 1.106], [1.808, 8.249, 8.713], [1.922, 13.47, 2.484], [10.53, 13.803, 12.834], [0.476, 3.944, 10.849], [8.407, 3.435, 9.196], [7.876, 9.716, 9.994], [0.709, 0.685, 8.843], [11.866, 5.47, 11.335], [9.032, 0.992, 1.227], [8.115, 8.173, 13.177]], "Sb": [[4.702, 0.904, 11.857], [0.474, 12.108, 4.274], [1.109, 5.931, 5.104], [2.451, 2.764, 4.199], [1.789, 13.312, 12.369], [7.314, 7.319, 4.36], [10.185, 9.091, 1.416], [2.913, 11.822, 9.991], [9.447, 1.577, 3.916], [11.802, 10.638, 9.55], [13.306, 14.057, 5.441], [5.889, 0.012, 3.257], [2.247, 4.181, 7.102], [7.524, 1.444, 12.215], [4.106, 12.079, 1.76], [10.965, 3.405, 5.765], [4.595, 4.075, 2.613], [5.099, 4.713, 6.59], [1.473, 8.738, 2.407], [9.556, 13.677, 5.406], [0.651, 12.658, 8.364], [11.174, 1.164, 7.615], [3.083, 9.768, 0.192], [7.917, 13.338, 13.057]], "Se": [[13.259, 4.678, 9.211], [13.796, 12.251, 10.429], [14.046, 1.465, 10.82], [10.946, 14.09, 10.522], [8.553, 0.974, 8.12], [2.714, 1.815, 9.288], [8.356, 13.365, 1.044], [2.538, 5.937, 9.215], [1.937, 7.477, 12.246], [10.604, 7.932, 8.434], [0.972, 2.007, 0.284], [13.744, 4.745, 12.897], [10.814, 3.202, 11.606], [2.849, 5.084, 0.665], [11.476, 7.29, 4.732], [12.092, 12.172, 13.609]], "Te": [[5.165, 13.728, 9.632], [10.604, 11.649, 3.495], [4.894, 10.623, 4.122], [9.458, 10.191, 11.984], [0.766, 11.031, 13.701], [10.851, 7.19, 13.967], [11.34, 1.171, 14.483], [0.111, 7.966, 6.73], [6.767, 2.467, 4.481], [4.185, 9.203, 7.786], [4.438, 13.127, 13.394], [5.712, 3.418, 9.108], [8.373, 11.756, 8.421], [9.989, 4.625, 2.278], [14.382, 1.784, 6.666], [8.19, 9.653, 5.665], [12.886, 1.132, 3.195], [7.525, 9.939, 0.828], [6.62, 5.996, 1.138], [12.34, 10.856, 6.725], [4.98, 2.022, 0.676], [3.707, 6.868, 4.449], [8.737, 4.691, 6.764], [8.396, 6.2, 10.766], [5.661, 9.17, 11.553], [4.836, 4.88, 12.311], [13.359, 8.406, 10.512], [13.389, 9.413, 1.724], [13.694, 4.942, 2.214], [6.79, 13.228, 5.56], [3.035, 13.552, 6.249]]}}, "structure_relaxed_by_dft": {"cubic_cell_side_angstrom": 14.671, "positions_angstrom": {"Ge": [[8.642, 13.934, 10.053], [0.811, 14.314, 0.314], [5.824, 6.69, 10.764], [3.252, 0.247, 3.985], [2.755, 9.308, 5.19], [12.076, 2.654, 9.762], [5.77, 8.49, 2.366], [13.004, 12.024, 2.699], [9.638, 7.086, 3.195], [7.531, 2.546, 14.639], [4.261, 1.053, 7.742], [4.775, 6.709, 8.466], [10.598, 8.846, 6.317], [4.499, 6.742, 14.185], [13.061, 13.598, 0.7], [8.181, 7.601, 8.552], [13.002, 8.951, 13.421], [8.827, 4.725, 14.54], [0.037, 7.039, 13.573], [0.37, 2.774, 2.547], [1.184, 9.652, 11.081], [0.997, 6.514, 1.121], [1.84, 8.299, 8.789], [1.889, 13.483, 2.459], [10.571, 13.763, 12.879], [0.438, 4.002, 10.768], [8.413, 3.348, 9.292], [7.882, 9.706, 9.995], [0.603, 0.644, 8.91], [11.937, 5.609, 11.303], [8.969, 0.894, 1.199], [8.332, 8.098, 13.215]], "Sb": [[4.902, 1.026, 11.7], [0.497, 12.206, 4.374], [0.963, 5.82, 5.347], [2.542, 2.819, 4.146], [1.778, 13.461, 12.299], [7.234, 7.239, 4.35], [10.217, 9.18, 1.524], [3.011, 11.875, 10.063], [9.388, 1.531, 3.912], [11.843, 10.551, 9.536], [13.331, 14.2, 5.402], [5.881, 0.032, 3.27], [2.426, 4.052, 7.082], [7.731, 1.342, 12.265], [4.085, 12.084, 1.748], [10.97, 3.337, 5.739], [4.764, 4.196, 2.54], [5.191, 4.899, 6.554], [1.594, 8.857, 2.308], [9.552, 13.674, 5.494], [0.714, 12.651, 8.407], [11.272, 1.138, 7.665], [3.2, 9.824, 0.062], [7.946, 13.245, 13.048]], "Se": [[13.215, 4.708, 9.114], [13.861, 12.172, 10.449], [13.99, 1.537, 10.845], [11.047, 14.134, 10.587], [8.65, 0.954, 8.152], [2.576, 1.721, 9.551], [8.203, 13.34, 0.982], [2.545, 5.948, 9.236], [2.017, 7.618, 12.356], [10.638, 7.871, 8.504], [0.831, 2.059, 0.332], [13.816, 4.836, 12.858], [10.799, 3.355, 11.613], [2.859, 5.074, 0.624], [11.43, 7.184, 4.812], [12.028, 12.089, 13.733]], "Te": [[5.248, 13.846, 9.518], [10.476, 11.74, 3.458], [4.906, 10.551, 4.035], [9.563, 10.126, 11.929], [0.875, 11.152, 13.723], [10.926, 7.235, 14.109], [11.367, 1.048, 14.614], [0.08, 8.016, 6.802], [6.765, 2.477, 4.519], [4.236, 9.203, 7.65], [4.357, 13.499, 13.455], [5.695, 3.394, 9.069], [8.468, 11.754, 8.44], [10.058, 4.623, 2.315], [14.412, 1.877, 6.724], [8.123, 9.536, 5.766], [12.927, 1.257, 3.227], [7.58, 9.904, 0.862], [6.729, 5.978, 0.988], [12.287, 10.827, 6.687], [5.013, 2.154, 0.61], [3.49, 6.792, 4.421], [8.845, 4.654, 6.88], [8.377, 6.142, 10.915], [5.654, 9.242, 11.54], [4.726, 4.898, 12.263], [13.484, 8.408, 10.652], [13.437, 9.467, 1.926], [13.786, 5.085, 2.224], [6.765, 13.285, 5.583], [3.002, 13.6, 6.229]]}}, "run_times": ["melt and quench on a learned NEP in LAMMPS, and an anneal on PET-MAD-S 1.6, 6 runs (97 to 103 atoms): 703 to 1,381 s each on 4 vCPUs (AMD EPYC, Intel Xeon).", "r²SCAN+rVV10 relaxation in VASP, 6 runs (97 to 103 atoms): 549 to 1,634 s each on 16 vCPUs (AMD EPYC).", "r²SCAN response to a field in VASP, with no result: 8,563 s on 16 vCPUs (AMD EPYC).", "r²SCAN+rVV10 elastic constants in VASP, 6 runs (97 to 103 atoms): 793 to 1,426 s each on 16 vCPUs (AMD EPYC, Intel Xeon).", "HSE06 levels in VASP, 4 runs (97 to 103 atoms): 159 to 264 s each on 16 vCPUs (AMD EPYC, Intel Xeon).", "r²SCAN optical spectrum in VASP, 4 runs (97 to 103 atoms): 577 to 1,432 s each on 16 vCPUs (AMD EPYC).", "r²SCAN response to a field in VASP, 3 runs (97 to 103 atoms): 2,108 to 7,063 s each on 16 vCPUs (AMD EPYC, Intel Xeon).", "r²SCAN+rVV10 force constants in VASP, 2 runs (103 atoms): 686 to 700 s each on 16 vCPUs (AMD EPYC)."]}